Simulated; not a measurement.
{"series": "exchange with a surface group, as the face changes (reaction: PH₃(g) + Cl* → PH₂* + HCl(g); crystal: GaAs; cover of the other sites: none; other atom's group: H; at a surface Ga atom)", "what_changes": "the face", "about": "These values are gathered from the members' own records, and the series may have further members that aren't given here. A pair of members is compared in the methods that have both. The methods disagree on it if two put it in opposite orders, each by more than any stated margin, and it's otherwise too close to tell if one is within that margin. Signs are counted likewise. A percentage is null where the mean size is within the margin. Agreement between methods doesn't show that they're right.", "quantities": [{"quantity": "the largest rise on the whole way from the reactants to the products, any desorption included, in eV", "methods_and_checks": ["Plane-wave PAW DFT on slabs in the DFT code, with no zero-point terms. A learned potential proposed the structures, r²SCAN+rVV10 converged them, and any other method is a single point on those. This sort of step hasn't been checked against measurements. Where 17 of our saddles' energies from the gas were set against experiments, mostly for small molecules on silicon and metals, r²SCAN+rVV10 was off by 0.38 eV on average (70% of their mean size), and too low in 16. On the same structures the error was 0.30 eV (55%) in rev-vdW-DF2, 0.28 eV (51%) in RPBE. RPBE has no dispersion term, so can put a state that dispersion binds, as it does a large adsorbed molecule, far too high. The methods' agreement is therefore also counted without it."], "members": [{"member": "(001)-c(4×4)α", "note": "Its own record lists a doubt. It counts from the gas bound at another site.", "r²SCAN+rVV10": 1.68, "HSE06-D3(BJ)": 1.72, "rev-vdW-DF2": 1.51, "RPBE": 1.6}, {"member": "(110)", "note": "No saddle was found. Its own record lists a doubt.", "r²SCAN+rVV10": 1.81, "HSE06-D3(BJ)": 1.84, "rev-vdW-DF2": 1.56, "RPBE": 1.09, "ωB97M-V": 1.79}, {"member": "(111)A-2×2", "note": "No saddle was found.", "r²SCAN+rVV10": 1.61, "HSE06-D3(BJ)": 1.63, "rev-vdW-DF2": 1.41, "RPBE": 1.02, "ωB97M-V": 1.59}], "agreement": {"margin": 0.03, "all methods but RPBE": {"on_each_member's_sign": {"agree": 3, "disagree": 0}, "on_each_pair's_order": {"agree": 3, "disagree": 0}}, "all methods": {"on_each_member's_sign": {"agree": 3, "disagree": 0}, "on_each_pair's_order": {"agree": 2, "disagree": 1}}, "HSE06-D3(BJ) against r²SCAN+rVV10": {"on_each_member's_sign": {"agree": 3, "disagree": 0}, "on_each_pair's_order": {"agree": 3, "disagree": 0}, "mean_difference": 0.03, "mean_absolute_difference_as_percent_of_the_mean_size": 1.8, "mean_absolute_difference_in_changes_between_members_as_percent_of_their_mean_size": 10.0}, "rev-vdW-DF2 against r²SCAN+rVV10": {"on_each_member's_sign": {"agree": 3, "disagree": 0}, "on_each_pair's_order": {"agree": 3, "disagree": 0}, "mean_difference": -0.207, "mean_absolute_difference_as_percent_of_the_mean_size": 12.2, "mean_absolute_difference_in_changes_between_members_as_percent_of_their_mean_size": 40.0}, "ωB97M-V against r²SCAN+rVV10": {"on_each_member's_sign": {"agree": 2, "disagree": 0}, "on_each_pair's_order": {"agree": 1, "disagree": 0}, "mean_difference": -0.02, "mean_absolute_difference_as_percent_of_the_mean_size": 1.2, "mean_absolute_difference_in_changes_between_members_as_percent_of_their_mean_size": 0.0}, "RPBE against r²SCAN+rVV10": {"on_each_member's_sign": {"agree": 3, "disagree": 0}, "on_each_pair's_order": {"agree": 2, "disagree": 1}, "mean_difference": -0.463, "mean_absolute_difference_as_percent_of_the_mean_size": 27.3, "mean_absolute_difference_in_changes_between_members_as_percent_of_their_mean_size": 320.0}}}, {"quantity": "the adsorption energy, in eV", "methods_and_checks": ["Plane-wave PAW DFT on slabs in the DFT code, with no zero-point terms. A learned potential proposed the structures, r²SCAN+rVV10 converged them, and any other method is a single point on those. This sort of step hasn't been checked against measurements. Where 17 of our saddles' energies from the gas were set against experiments, mostly for small molecules on silicon and metals, r²SCAN+rVV10 was off by 0.38 eV on average (70% of their mean size), and too low in 16. On the same structures the error was 0.30 eV (55%) in rev-vdW-DF2, 0.28 eV (51%) in RPBE. RPBE has no dispersion term, so can put a state that dispersion binds, as it does a large adsorbed molecule, far too high. The methods' agreement is therefore also counted without it."], "members": [{"member": "(001)-c(4×4)α", "note": "Its own record lists a doubt.", "r²SCAN+rVV10": -0.84, "HSE06-D3(BJ)": -0.94, "rev-vdW-DF2": -0.69, "RPBE": -0.29}, {"member": "(110)", "note": "Its own record lists a doubt.", "r²SCAN+rVV10": -1.06, "HSE06-D3(BJ)": -1.2, "rev-vdW-DF2": -0.86, "RPBE": -0.34, "ωB97M-V": -1.03}, {"member": "(111)A-2×2", "r²SCAN+rVV10": -0.84, "HSE06-D3(BJ)": -0.93, "rev-vdW-DF2": -0.68, "RPBE": -0.26, "ωB97M-V": -0.79}], "agreement": {"margin": 0.03, "all methods but RPBE": {"on_each_member's_sign": {"agree": 3, "disagree": 0}, "on_each_pair's_order": {"agree": 2, "disagree": 0, "too_close_to_tell": 1}}, "all methods": {"on_each_member's_sign": {"agree": 3, "disagree": 0}, "on_each_pair's_order": {"agree": 2, "disagree": 0, "too_close_to_tell": 1}}, "HSE06-D3(BJ) against r²SCAN+rVV10": {"on_each_member's_sign": {"agree": 3, "disagree": 0}, "on_each_pair's_order": {"agree": 2, "disagree": 0, "too_close_to_tell": 1}, "mean_difference": -0.11, "mean_absolute_difference_as_percent_of_the_mean_size": 12.0, "mean_absolute_difference_in_changes_between_members_as_percent_of_their_mean_size": 22.7}, "rev-vdW-DF2 against r²SCAN+rVV10": {"on_each_member's_sign": {"agree": 3, "disagree": 0}, "on_each_pair's_order": {"agree": 2, "disagree": 0, "too_close_to_tell": 1}, "mean_difference": 0.17, "mean_absolute_difference_as_percent_of_the_mean_size": 18.6, "mean_absolute_difference_in_changes_between_members_as_percent_of_their_mean_size": 22.7}, "ωB97M-V against r²SCAN+rVV10": {"on_each_member's_sign": {"agree": 2, "disagree": 0}, "on_each_pair's_order": {"agree": 1, "disagree": 0}, "mean_difference": 0.04, "mean_absolute_difference_as_percent_of_the_mean_size": 4.2, "mean_absolute_difference_in_changes_between_members_as_percent_of_their_mean_size": 9.1}, "RPBE against r²SCAN+rVV10": {"on_each_member's_sign": {"agree": 3, "disagree": 0}, "on_each_pair's_order": {"agree": 2, "disagree": 0, "too_close_to_tell": 1}, "mean_difference": 0.617, "mean_absolute_difference_as_percent_of_the_mean_size": 67.5, "mean_absolute_difference_in_changes_between_members_as_percent_of_their_mean_size": 77.3}}}, {"quantity": "the reaction energy, in eV", "methods_and_checks": ["Plane-wave PAW DFT on slabs in the DFT code, with no zero-point terms. A learned potential proposed the structures, r²SCAN+rVV10 converged them, and any other method is a single point on those. This sort of step hasn't been checked against measurements. Where 17 of our saddles' energies from the gas were set against experiments, mostly for small molecules on silicon and metals, r²SCAN+rVV10 was off by 0.38 eV on average (70% of their mean size), and too low in 16. On the same structures the error was 0.30 eV (55%) in rev-vdW-DF2, 0.28 eV (51%) in RPBE. RPBE has no dispersion term, so can put a state that dispersion binds, as it does a large adsorbed molecule, far too high. The methods' agreement is therefore also counted without it."], "members": [{"member": "(001)-c(4×4)α", "note": "Its own record lists a doubt.", "r²SCAN+rVV10": 0.65, "HSE06-D3(BJ)": 0.56, "rev-vdW-DF2": 0.6, "RPBE": 0.63}, {"member": "(110)", "note": "Its own record lists a doubt.", "r²SCAN+rVV10": 0.75, "HSE06-D3(BJ)": 0.64, "rev-vdW-DF2": 0.7, "RPBE": 0.75, "ωB97M-V": 0.76}, {"member": "(111)A-2×2", "r²SCAN+rVV10": 0.78, "HSE06-D3(BJ)": 0.69, "rev-vdW-DF2": 0.73, "RPBE": 0.76, "ωB97M-V": 0.8}], "agreement": {"margin": 0.03, "all methods but RPBE": {"on_each_member's_sign": {"agree": 3, "disagree": 0}, "on_each_pair's_order": {"agree": 2, "disagree": 0, "too_close_to_tell": 1}}, "all methods": {"on_each_member's_sign": {"agree": 3, "disagree": 0}, "on_each_pair's_order": {"agree": 2, "disagree": 0, "too_close_to_tell": 1}}, "HSE06-D3(BJ) against r²SCAN+rVV10": {"on_each_member's_sign": {"agree": 3, "disagree": 0}, "on_each_pair's_order": {"agree": 2, "disagree": 0, "too_close_to_tell": 1}, "mean_difference": -0.0967, "mean_absolute_difference_as_percent_of_the_mean_size": 13.3, "mean_absolute_difference_in_changes_between_members_as_percent_of_their_mean_size": 15.4}, "rev-vdW-DF2 against r²SCAN+rVV10": {"on_each_member's_sign": {"agree": 3, "disagree": 0}, "on_each_pair's_order": {"agree": 2, "disagree": 0, "too_close_to_tell": 1}, "mean_difference": -0.05, "mean_absolute_difference_as_percent_of_the_mean_size": 6.9, "mean_absolute_difference_in_changes_between_members_as_percent_of_their_mean_size": 0.0}, "ωB97M-V against r²SCAN+rVV10": {"on_each_member's_sign": {"agree": 2, "disagree": 0}, "on_each_pair's_order": {"agree": 0, "disagree": 0, "too_close_to_tell": 1}, "mean_difference": 0.015, "mean_absolute_difference_as_percent_of_the_mean_size": 2.0, "mean_absolute_difference_in_changes_between_members_as_percent_of_their_mean_size": 33.3}, "RPBE against r²SCAN+rVV10": {"on_each_member's_sign": {"agree": 3, "disagree": 0}, "on_each_pair's_order": {"agree": 2, "disagree": 0, "too_close_to_tell": 1}, "mean_difference": -0.0133, "mean_absolute_difference_as_percent_of_the_mean_size": 1.8, "mean_absolute_difference_in_changes_between_members_as_percent_of_their_mean_size": 15.4}}}]}